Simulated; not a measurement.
{"formula": "CaGeO3", "space_group": "P-1", "property": "effective masses", "method": {"name": "r²SCAN without spin–orbit coupling or phonons, as the bare bands' conductivity masses, averaged over each edge's carriers at 300 K", "program": "The DFT code and BoltzTraP2 26.3.1"}, "notes": ["A carrier's mass is the harmonic mean over directions.", "The distance to the next band is the least at one k-point, among the states within 0.1 eV of the edge.", "A density-of-states mass gives the effective density of states at 300 K, and can lie under the conductivity mass where a band isn't parabolic.", "Values are capped at 50 mₑ. A heavier mass is only rough, and the interpolation's noise can make it far too light.", "Coordinates of k are in the reciprocal axes of the conventional cell.", "The remaining notes are on the crystal's structure and ground state.", "A real form can lie above another if it is made at high pressure or temperature. DFT can also misrank two forms, as r²SCAN puts rutile above anatase, and hcp Co above bcc.", "The gap in r²SCAN is typically 20 to 30% too narrow, by our tests."], "caution": "Some of these results are doubtful; see the notes after them.", "values": {"electron_mass_mₑ": 0.47, "electron_masses_by_direction_mₑ": {"at 10° from the normal to the ab plane": 0.46, "at 5° from the normal to the bc plane": 0.47, "at 5° from b": 0.48}, "electron_density_of_states_mass_mₑ": 0.46, "effective_density_of_conduction_states_at_300_K_per_cm3": 7.9e+18, "conduction_bottom_at": "Γ", "distance_to_the_next_conduction_band_eV": 1.48, "hole_mass_mₑ": 12, "hole_masses_by_direction_mₑ": {"at 6° from c": 5.8, "at 11° from the normal to the ac plane": 18, "at 10° from a": "over 50"}, "hole_density_of_states_mass_mₑ": 9.4, "effective_density_of_valence_states_at_300_K_per_cm3": 7.2e+20, "valence_top_at": "zone-boundary point k = (0.5, 0.5, −0.5)", "distance_to_the_next_valence_band_eV": 0.03}, "structure": {"cell": {"a": 7.301, "b": 7.543, "c": 8.135, "alpha": 103.48, "beta": 94.7, "gamma": 90.12}, "sites": [["Ca", "2i", 0.0305, 0.2536, 0.0123], ["Ca", "2i", 0.2586, 0.9269, 0.7078], ["Ca", "2i", 0.2614, 0.4261, 0.7085], ["Ge", "2i", 0.222, 0.5558, 0.3223], ["Ge", "2i", 0.225, 0.1063, 0.3184], ["Ge", "2i", 0.4464, 0.7739, 0.0947], ["O", "2i", 0.0259, 0.5736, 0.192], ["O", "2i", 0.0278, 0.0238, 0.1884], ["O", "2i", 0.2252, 0.6373, 0.538], ["O", "2i", 0.2306, 0.1268, 0.5321], ["O", "2i", 0.2589, 0.3197, 0.2707], ["O", "2i", 0.289, 0.7257, 0.9195], ["O", "2i", 0.3167, 0.2291, 0.9039], ["O", "2i", 0.4185, 0.6295, 0.2387], ["O", "2i", 0.421, 0.9971, 0.2261]], "relaxed_in": "r²SCAN", "starting_structure": "a measured one from the Crystallography Open Database"}, "ground_state": {"method": "r²SCAN", "program": "dft", "energy_above_hull_meV_per_atom": 12, "magnetic_order": "none"}, "notes_on_the_results": {"notes": ["Holes, whose edge lies at the zone-boundary point k = (0.5, 0.5, −0.5): 5.85 mₑ at 6° from c, 17.6 at 11° from the normal to the ac plane and 72 at 10° from a, with a harmonic mean of 12.4. Their density-of-states mass, with all bands and valleys, is 9.40 mₑ. At the edge's own wavevector, the next band lies 0.10 eV lower. Among the states within 0.1 eV of the edge, that vertical distance falls to about 0.03 eV.", "The remaining notes are on the crystal's structure and ground state.", "The crystal lies 12 meV per atom above another structure of this formula, one from the Materials Project in space group I4_1/a."], "on_the_method": {"known_error": "We have no test on bands as narrow as its holes', whose masses depend strongly on the functional, and whose real carriers often hop as small polarons, while in our tests the electrons' masses of 12 semiconductors were 8% off HSE06's."}}, "run_times": {"this_property": ["r²SCAN single point with band energies, 4 runs (30 atoms, 24 k-points): from 31 s (bands at 74 k-points) to 55 s (bands at 297 k-points) on 16 vCPUs, summing to 3.1 min.", "r²SCAN single point with band energies (30 atoms, 24 k-points, bands at 261 k-points): 8 s on one H100 GPU.", "BoltzTraP2, band interpolation and Boltzmann transport (30 atoms, 10 bands, 592 irreducible k-points): 6 s on 4 vCPUs (Intel Xeon).", "Together these used 50 vCPU-minutes and 8 s of an H100."]}}